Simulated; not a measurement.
{"formula": "C14H11NO3", "space_group": "P2_1", "property": "spin–orbit splittings at the band edges", "method": {"name": "r²SCAN with spin–orbit coupling", "program": "dft", "known_error": "In our tests on 11 semiconductors with no atom heavier than tellurium, r²SCAN's split-off energies were typically 5% under the measured ones (in Carrier and Wei, arXiv:cond-mat/0403409), while its gaps are usually too narrow, and its spin splittings have had only one test against measurement (Sakano et al., arXiv:1205.3005)."}, "notes": ["The bands, and so the gap, were made self-consistent with spin–orbit coupling, with no atom moved.", "Coordinates of k are in the reciprocal axes of the conventional cell.", "The remaining notes are on the crystal's structure and ground state.", "In a crystal of molecules, the gap in r²SCAN+rVV10 was typically 35 to 45% narrower than by G₀W₀ in our tests."], "values": {"r²SCAN_gap_without_the_coupling_eV": 2.68, "r²SCAN_gap_with_the_coupling_eV": 2.68, "valence_top_at": "Γ", "conduction_bottom_at": "zone-boundary point k = (0.5, 0, 0)", "valence_spin_splitting_meV": 0, "valence_spin_splitting_coefficient_α_eV_Å": "under 0.05", "conduction_spin_splitting_meV": 0, "conduction_spin_splitting_coefficient_α_eV_Å": "under 0.05"}, "structure": {"cell": {"a": 8.48, "b": 6.042, "c": 11.259, "beta": 94.14}, "sites": [["C", "2a", 0.036, 0, 0.1968], ["C", "2a", 0.0815, 0.6289, 0.1283], ["C", "2a", 0.0803, 0.0903, 0.8819], ["C", "2a", 0.1261, 0.463, 0.8135], ["C", "2a", 0.1398, 0.8332, 0.1682], ["C", "2a", 0.1836, 0.2577, 0.8529], ["C", "2a", 0.1887, 0.9409, 0.5022], ["C", "2a", 0.2484, 0.7324, 0.4771], ["C", "2a", 0.2509, 0.0599, 0.6001], ["C", "2a", 0.3559, 0.2174, 0.8622], ["C", "2a", 0.3717, 0.6432, 0.55], ["C", "2a", 0.3742, 0.9699, 0.674], ["C", "2a", 0.4346, 0.7621, 0.6479], ["C", "2a", 0.4464, 0.0825, 0.7805], ["H", "2a", 0.0814, 0.16, 0.2265], ["H", "2a", 0.093, 0.0108, 0.445], ["H", "2a", 0.1265, 0.9319, 0.9136], ["H", "2a", 0.1616, 0.4997, 0.1037], ["H", "2a", 0.2082, 0.5909, 0.7905], ["H", "2a", 0.1989, 0.641, 0.4002], ["H", "2a", 0.2051, 0.2226, 0.6187], ["H", "2a", 0.2659, 0.8633, 0.1754], ["H", "2a", 0.4196, 0.4818, 0.5311], ["H", "2a", 0.4462, 0.5073, 0.1797], ["H", "2a", 0.47, 0.1926, 0.2946], ["O", "2a", 0.3404, 0.2102, 0.0702], ["O", "2a", 0.4257, 0.7203, -0.0048], ["O", "2a", 0.4515, 0.322, 0.7846], ["N", "2a", 0.4299, 0.2175, 0.9903]], "relaxed_in": "r²SCAN+rVV10", "starting_structure": "a measured one from the Crystallography Open Database"}, "ground_state": {"method": "r²SCAN+rVV10", "program": "dft", "energy_above_hull_meV_per_atom": 359, "magnetic_order": "none"}, "notes_on_the_results": {"notes": ["Without the coupling, neither edge is a threefold level that lies clear of the other bands, so no split-off energy is given.", "Spins at the valence edge: the band's two branches lie within 1 meV of each other. Near Γ they have no splitting that is linear in k, or one with a coefficient under 0.05 eV Å.", "Spins at the conduction edge: the band's two branches lie within 1 meV of each other. Near the zone-boundary point k = (0.5, 0, 0) they have no splitting that is linear in k, or one with a coefficient under 0.05 eV Å.", "The remaining notes are on the crystal's structure and ground state.", "Its volume ends 6% smaller than in the measured structure from which it began. The calculation leaves out thermal and zero-point expansion."]}, "run_times": {"this_property": ["r²SCAN single point, 2 runs (58 atoms): 11 s (18 k-points) and 13 s (72 k-points) on 16 vCPUs.", "r²SCAN single point with band energies, 2 runs (58 atoms, 18 k-points): 12 s (bands at 10 k-points) and 20 s (bands at 55 k-points) on 16 vCPUs.", "r²SCAN+SOC single point with band energies (58 atoms, 18 k-points, with a search for the band edges over many further k-points): 3.8 min on 16 vCPUs (Intel Xeon).", "Together these used 75 vCPU-minutes."]}}